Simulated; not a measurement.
{"formula": "La3Ir2", "space_group": "R-3c", "property": "optical response and colour of a metal", "method": {"name": "r²SCAN", "program": "dft", "known_error": "In our tests on 21 metals, its reflectance near 633 nm missed the measured one by 4 percentage points in the median, but by 19 to 28 in copper, TiN and AuAl₂, and in an earlier test by 38 in VN."}, "notes": ["The spectrum is that of independent particles, without local fields or spin–orbit coupling. The free electrons' damping isn't calculated, but taken as 0.1 eV. The transitions between bands are smeared by 0.1 eV, and their lifetimes, which would smooth peaks and dips, are left out.", "A reflectance is a flat surface's at normal incidence, and the colour is that of its mirror reflection in daylight. They and ε are means over polarisations. The film is free-standing and has that mean ε, and the sunlight is AM1.5G. The sphere is far smaller than the wavelength, and a value for a range is a mean over photon energy. The dip is the lowest clear local minimum from 390 to 750 nm, and its place is only rough.", "r²SCAN misplaces the f levels of La, so the transitions from or to them are unreliable.", "The lowest plasmon is taken as the first energy at which ε₁ rises through zero with an ε₂ under 2, or under 5 if that zero is sharp. The strongest peak of energy loss can lie far higher. Over 8 eV ε₁ often grazes zero, so the plasmon can be many eV wide, and another zero could have counted. Its energy hasn't been tested against measurement."], "structure": {"cell": {"a": 7.246, "c": 19.797}, "sites": [["La", "18e", 0.3298, 0, 0.25], ["Ir", "12c", 0, 0, 0.166]], "relaxed_in": "r²SCAN", "starting_structure": "a calculated one from the Alexandria database"}, "values": {"unscreened_plasma_energy_of_free_electrons_eV": 2.63, "least_unscreened_plasma_energy_over_polarisations_eV": 2.49, "polarisation_of_plasmon_and_onset": "along c", "lowest_plasmon_eV": 10.19, "interband_onset_eV": null, "reflectance_percent": {"450 nm": 48, "550 nm": 45, "633 nm": 40, "650 nm": 40}, "permittivity_at_633_nm": {"ε1": 7.0, "ε2": 12}, "dip_in_reflectance": {"wavelength_nm": 650, "reflectance_percent": 40}, "interband_ε2": {"0.5 eV": 44, "0.75 eV": 30, "1 eV": 29, "1.25 eV": 22, "1.5 eV": 19, "2 eV": 13, "3 eV": 17, "5 eV": 8.3}, "colour_CIELAB": {"L*": 72, "a*": -3, "b*": -4, "C*": 5}, "sunlight_absorbed_by_an_opaque_piece_percent": 50, "daylight_through_a_10_nm_film_percent": 28, "width_of_hyperbolic_range_eV": 0.0, "absorption_of_a_small_sphere_in_water_um2_per_um3": {"400 to 700 nm": 12, "700 to 1350 nm": 6.8}, "mean_interband_ε2_from_800_to_2500_nm": 27}, "ground_state": {"method": "r²SCAN", "program": "dft", "energy_above_hull_meV_per_atom": 16, "magnetic_order": "none"}, "notes_on_the_results": {"notes": ["The free electrons' plasma energy is 2.63 eV (2.5 across c and 2.9 along c). The plasmon is given for light polarised along c, where the crystal conducts best. That polarisation's ε₁ first rises through zero at 0.70 eV, but with an ε₂ of 27 that is too damped to count as a plasmon. The lowest zero that is sharp, or has little loss, is the plasmon at 10.19 eV.", "Up to 8 eV, the mean ε₂ of the transitions between bands has a local peak of 17 at 3.2 eV. For light polarised along c, the ε₂ of the transitions between bands is already over 1 at 0.3 eV, the lowest energy that is looked at, so no onset is given. A clear window, in which it stays under 1 just above the plasmon, is looked for only where the plasmon lies under 5 eV.", "At 633 nm, depending on the polarisation, it reflects 37% across c and 46% along c, a contrast of 9 points.", "Between 0.5 and 5 eV, a small sphere of it in water absorbs with its most prominent peak at 1.74 eV, where its cross-section for each volume is 11 μm² per μm³ and ε is 3.4 + 12i for the polarisation that absorbs most. By 5 eV that cross-section has risen further, to 64. The sphere's plasmon needs ε₁ near −3.5 and a small ε₂.", "From 2.50 eV to 3.39 eV, ε₁ is negative for one polarisation and positive for another, and that is the widest of several such stretches. But to count as hyperbolic it has to be larger in size than ε₂ in both, and no such range is 0.05 eV wide. Within that stretch it comes nearest at 3.24 eV, where ε is 2.8 + 18i across c and −2.3 + 16i along c.", "The remaining notes are on the crystal's structure and ground state.", "Another structure of this formula, one from the Materials Project in space group R-3, lies 5 meV per atom below the crystal."]}, "run_times": {"this_property": ["r²SCAN single point with independent-particle optics (10 atoms, 6×6×6 k-mesh, 241 bands, k·p interpolation between the k-points): 3.0 min on 4 vCPUs (AMD EPYC)."]}}